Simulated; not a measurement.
{"material": "amorphous SiO₂/largely crystalline HfO₂ with an oxide layer of 50% Nb and 50% Ti", "family": "dipole layers between amorphous silica and largely crystalline hafnia", "design": {"dopant": "Nb", "codopant": "Ti", "share": 50}, "added_cations_1e14_per_cm2": {"Nb": 3.63, "Ti": 3.63}, "method": "Learned potentials made this structure. NEP89 quenched the two films, and PET-MAD relaxed them, and then, with every mass set to 25 u, melted the middle of the stack at 5000 K, held it at 3200 K for 4.5 ps, cooled it to 1400 K in 9 ps and then to 100 K, and relaxed it. r²SCAN at 500 eV (PAW, Γ point, dipole correction) then relaxed it for up to 12 steps, towards 0.12 eV/Å. Atoms tagged 0 stayed where the potentials put them, and those tagged 2 moved as one body. The undoped stacks' and crystalline oxides' values were calculated beforehand in the DFT code, with the same PAW files. A threshold shift is the vacuum step of a blank, which is the same stack with a layer of HfO₂, less this stack's.", "check_against_measurements": "This method missed its check: for six elements, differences between mean shifts were 0.32 V off, where 0.25 was allowed and predicting no change gives 0.44. That supports a large change's direction, and not its size. The other quantities are unchecked. No measured shift was compared for Nb. Measured with Ti alone, in other stacks: about +0.25 V for 1 nm of its oxide (Maeng et al., Applied Physics Letters 96, 082905, 2010).", "limits": "There is no silicon channel, gate metal or fixed charge, and the layer was put at the interface by hand. The potentials have no explicit long-range electrostatics. PET-MAD's energies favour large dipoles more than r²SCAN's do, so it probably exaggerates differences between layers. The slab's free faces can set its gap. The melt's height is fixed by an assumed volume for each oxide, which the added thickness mostly repeats.", "note": "This is one small glass. Its step scatters from glass to glass by 0.6 to 1.2 V, depending on the layer, so only the mean of many is a prediction. A state's shares are as the DFT code divides it among the atoms, and another division would give other shares.", "zero_of_the_shifts": "The blank only adds HfO₂ to HfO₂, which should shift nothing, yet its vacuum step lies 0.26 ± 0.05 V from that of the stack with no layer, for an unknown cause. So the zero of these shifts is unsure by about that much, and those from the blank were mostly more negative than the measured ones. This layer's mean shift is negative from the blank and positive from the stack with no layer, so the calculation doesn't show which way it moves a threshold.", "threshold_shift_of_all_cells_V": {"mean": -0.101, "standard_error": 0.06, "cells": 127, "mean_from_the_stack_with_no_layer": 0.162}, "r2SCAN": {"vacuum_step_hafnia_less_silica_eV": -1.028, "slab_gap_eV": 2.971, "highest_filled_state_shares": {"O": 0.95, "Si": 0.0, "Hf": 0.05, "Ti": 0.0, "Nb": 0.0}, "lowest_empty_state_shares": {"O": 0.28, "Si": 0.0, "Hf": 0.01, "Ti": 0.13, "Nb": 0.58}, "threshold_shift_V": -0.465, "largest_force_left_eV_per_angstrom": 0.251, "dopants": {"Nb": {"effective_coordination_number": 4.54, "oxygen_bond_angstrom": 1.908, "share_of_its_oxygens_on_Si": 0.12, "share_of_its_oxygens_on_Hf": 0.56}, "Ti": {"effective_coordination_number": 4.37, "oxygen_bond_angstrom": 1.862, "share_of_its_oxygens_on_Si": 0.22, "share_of_its_oxygens_on_Hf": 0.56}}, "Si_O_Si_bridges": 44, "oxygens_on_one_Si": 8, "O_O_bonds": 0}, "HSE06_on_that_structure": {"vacuum_step_hafnia_less_silica_eV": -1.101, "slab_gap_eV": 4.043}, "structure_from_the_learned_potentials": {"cell_angstrom": [10.5, 10.5, 29.0], "elements": "O Si Si O O Si Si O O Si O O Si O O O O O Si O O O O O O O O O Si O O Si O O O Si Si O O O Si O O O Si O O Si O O Si Si Si O Si O O O O Si O O Si Si Si O Si Si O O O O Hf Hf O Hf Hf O O O Hf Hf O O O O O O O O O O Hf O O O Hf Hf Hf O O O O O O Hf O Hf O O O O O O O O O Hf Hf Hf O O O Hf O O O Hf O O Hf Hf Hf O O Hf O O Hf O O Hf O Hf O Ti Nb Nb O Ti O O O Nb O O Ti O O O O Ti Nb O O O O O O O", "tags": "10001011111010010011000010101010111011110000100001011100011010100010011012111211221212221212222112122111222112121122222121111112121121222211112211111111111111111111111111", "positions_angstrom": [[10.147, 10.492, 9.938], [2.773, 7.508, 5.924], [5.548, 6.995, 6.729], [3.584, 1.217, 7.67], [2.524, 2.265, 9.909], [3.217, 6.475, 8.435], [10.366, 5.096, 10.434], [3.07, 3.422, 12.288], [5.818, 8.623, 10.323], [4.639, 9.626, 10.939], [8.2, 2.409, 9.257], [2.497, 7.604, 7.524], [9.692, 10.239, 11.524], [8.548, 8.969, 5.767], [0.393, 4.509, 6.503], [2.632, 2.022, 19.67], [6.854, 7.806, 7.241], [10.115, 5.268, 8.866], [3.727, 1.381, 9.256], [3.687, 8.772, 11.888], [9.142, 8.653, 8.337], [6.147, 5.694, 5.967], [2.276, 0.732, 5.537], [8.913, 0.657, 7.304], [1.37, 4.551, 10.658], [10.33, 0.14, 5.159], [8.235, 9.478, 11.566], [8.212, 4.478, 7.21], [9.011, 8.566, 18.835], [4.796, 1.503, 5.387], [9.283, 4.053, 11.003], [2.027, 4.667, 6.457], [3.175, 6.916, 9.972], [10.066, 1.079, 16.12], [5.118, 2.147, 9.628], [0.05, 9.358, 8.757], [5.351, 3.745, 9.405], [3.716, 10.394, 9.87], [5.766, 0.115, 11.604], [1.804, 7.108, 12.092], [6.69, 4.342, 6.668], [7.545, 0.778, 5.043], [4.416, 7.71, 5.772], [2.776, 3.269, 6.047], [6.918, 9.787, 10.731], [5.593, 3.934, 7.81], [2.401, 5.958, 5.489], [9.656, 5.201, 7.319], [9.346, 6.672, 6.708], [7.502, 2.598, 11.965], [8.824, 0.057, 5.772], [2.716, 3.658, 10.741], [0.575, 7.765, 11.253], [0.844, 8.27, 9.709], [1.202, 10.078, 5.864], [2.55, 5.073, 7.945], [4.798, 6.534, 8.089], [10.055, 6.508, 11.159], [4.01, 4.407, 10.034], [6.364, 1.635, 5.8], [6.665, 4.28, 10.187], [6.475, 1.238, 7.382], [7.912, 3.317, 10.581], [3.366, 1.736, 6.154], [7.773, 1.135, 8.366], [0.888, 9.844, 7.455], [3.3, 7.234, 11.537], [8.456, 7.984, 7.032], [6.737, 3.186, 5.555], [4.376, 6.305, 12.298], [7.357, 10.49, 9.378], [1.851, 8.677, 5.271], [4.536, 3.078, 19.81], [4.566, 2.113, 23.531], [1.724, 4.442, 18.083], [8.028, 3.05, 19.857], [9.707, 0.95, 18.073], [2.814, 0.964, 23.955], [4.24, 4.638, 14.607], [6.116, 9.648, 20.226], [2.812, 10.03, 22.428], [6.318, 10.029, 22.426], [8.366, 7.105, 19.09], [4.565, 3.366, 21.949], [4.21, 2.02, 14.818], [6.317, 8.656, 23.896], [9.815, 8.655, 23.907], [8.076, 8.618, 21.944], [6.205, 0.281, 16.607], [2.813, 6.217, 23.956], [4.546, 9.62, 18.157], [4.565, 0.641, 22.14], [9.813, 4.775, 22.432], [8.065, 5.894, 22.136], [6.316, 0.964, 23.954], [2.939, 9.82, 20.197], [6.348, 0.428, 18.618], [4.565, 7.363, 23.528], [1.314, 8.522, 19.777], [1.057, 8.617, 21.944], [8.067, 3.368, 21.947], [7.854, 1.826, 18.214], [4.909, 6.923, 18.369], [6.273, 1.944, 20.145], [1.064, 0.645, 22.139], [2.812, 4.777, 22.434], [4.564, 5.891, 22.141], [0.951, 3.18, 19.822], [0.712, 6.555, 19.299], [6.316, 3.405, 23.902], [6.218, 3.807, 16.751], [8.067, 0.644, 22.136], [8.205, 9.848, 18.311], [1.736, 1.546, 13.875], [1.064, 3.366, 21.952], [2.811, 8.657, 23.896], [6.315, 6.216, 23.955], [8.067, 2.111, 23.53], [6.315, 4.778, 22.431], [2.913, 5.907, 18.918], [4.566, 8.616, 21.944], [2.101, 7.105, 15.909], [9.882, 9.104, 20.098], [2.942, 0.56, 18.244], [2.561, 7.948, 18.205], [9.817, 1.862, 20.074], [9.832, 4.535, 20.228], [8.066, 7.363, 23.527], [10.107, 8.244, 17.6], [9.811, 3.403, 23.906], [5.838, 1.99, 15.866], [4.509, 8.447, 19.858], [1.062, 7.364, 23.528], [2.774, 4.472, 20.373], [9.812, 6.212, 23.956], [9.815, 10.025, 22.43], [9.815, 0.96, 23.957], [1.062, 5.892, 22.14], [1.256, 0.432, 15.363], [9.616, 0.996, 12.547], [7.256, 1.718, 14.488], [3.776, 8.302, 16.655], [2.815, 3.406, 23.907], [1.064, 2.11, 23.534], [9.582, 6.778, 14.582], [1.137, 3.448, 16.699], [5.122, 6.034, 14.013], [8.433, 5.477, 15.239], [9.914, 5.626, 16.812], [8.506, 2.261, 13.43], [4.817, 7.481, 15.147], [4.695, 1.744, 18.169], [6.22, 4.51, 20.083], [6.269, 5.186, 17.991], [10.358, 2.913, 17.978], [2.974, 7.179, 20.477], [2.871, 2.982, 14.046], [1.007, 10.408, 18.484], [2.858, 9.987, 16.251], [6.985, 5.665, 13.968], [8.064, 4.571, 18.47], [9.629, 5.786, 18.717], [0.318, 7.511, 15.939], [8.961, 3.83, 14.521], [0.155, 9.069, 12.104], [2.088, 1.87, 16.803], [0.43, 9.099, 15.059], [4.386, 4.51, 18.355], [1.613, 3.982, 15.058], [7.182, 6.184, 16.593]]}, "structure_after_r2SCAN": {"cell_angstrom": [10.5, 10.5, 29.0], "elements": "O Si Si O O Si Si O O Si O O Si O O O O O Si O O O O O O O O O Si O O Si O O O Si Si O O O Si O O O Si O O Si O O Si Si Si O Si O O O O Si O O Si Si Si O Si Si O O O O Hf Hf O Hf Hf O O O Hf Hf O O O O O O O O O O Hf O O O Hf Hf Hf O O O O O O Hf O Hf O O O O O O O O O Hf Hf Hf O O O Hf O O O Hf O O Hf Hf Hf O O Hf O O Hf O O Hf O Hf O Ti Nb Nb O Ti O O O Nb O O Ti O O O O Ti Nb O O O O O O O", "tags": "10001011111010010011000010101010111011110000100001011100011010100010011012111211221212221212222112122111222112121122222121111112121121222211112211111111111111111111111111", "positions_angstrom": [[10.185, 10.484, 9.917], [2.773, 7.508, 5.924], [5.548, 6.995, 6.729], [3.584, 1.217, 7.67], [2.445, 2.183, 9.79], [3.217, 6.475, 8.435], [10.346, 5.03, 10.43], [3.087, 3.092, 12.158], [5.866, 8.61, 10.3], [4.656, 9.548, 10.958], [8.204, 2.424, 9.221], [2.497, 7.604, 7.524], [9.757, 10.166, 11.479], [8.548, 8.969, 5.767], [0.393, 4.509, 6.503], [2.76, 1.1, 19.394], [6.854, 7.806, 7.241], [10.115, 5.268, 8.866], [3.704, 1.305, 9.254], [3.788, 8.622, 11.928], [9.142, 8.653, 8.337], [6.147, 5.694, 5.967], [2.276, 0.732, 5.537], [8.913, 0.657, 7.304], [1.339, 4.452, 10.676], [10.33, 0.14, 5.159], [8.265, 9.493, 11.561], [8.212, 4.478, 7.21], [9.152, 7.767, 18.694], [4.796, 1.503, 5.387], [9.234, 4.027, 11.006], [2.027, 4.667, 6.457], [3.164, 6.89, 9.969], [10.455, 0.779, 15.785], [5.086, 2.087, 9.63], [0.05, 9.358, 8.757], [5.316, 3.685, 9.398], [3.709, 10.327, 9.907], [5.758, 0.061, 11.631], [1.82, 7.047, 12.086], [6.69, 4.342, 6.668], [7.545, 0.778, 5.043], [4.416, 7.71, 5.772], [2.776, 3.269, 6.047], [6.932, 9.792, 10.741], [5.593, 3.934, 7.81], [2.401, 5.958, 5.489], [9.656, 5.201, 7.319], [9.346, 6.672, 6.708], [7.526, 2.382, 11.899], [8.824, 0.057, 5.772], [2.67, 3.532, 10.676], [0.602, 7.69, 11.221], [0.835, 8.238, 9.689], [1.202, 10.078, 5.864], [2.55, 5.073, 7.945], [4.798, 6.534, 8.089], [10.072, 6.449, 11.154], [3.952, 4.326, 9.995], [6.364, 1.635, 5.8], [6.606, 4.191, 10.244], [6.475, 1.238, 7.382], [7.887, 3.248, 10.592], [3.366, 1.736, 6.154], [7.773, 1.135, 8.366], [0.888, 9.844, 7.455], [3.326, 7.111, 11.545], [8.456, 7.984, 7.032], [6.737, 3.186, 5.555], [4.331, 6.045, 12.21], [7.369, 10.51, 9.398], [1.851, 8.677, 5.271], [4.659, 2.122, 19.529], [4.667, 1.101, 23.236], [1.788, 3.494, 17.778], [8.166, 2.138, 19.533], [9.82, 0.199, 17.705], [2.916, -0.048, 23.66], [4.329, 4.045, 14.393], [6.238, 8.679, 19.912], [2.914, 9.018, 22.133], [6.42, 9.016, 22.131], [8.496, 6.306, 18.932], [4.667, 2.354, 21.654], [4.455, 1.414, 14.542], [6.419, 7.644, 23.601], [9.917, 7.643, 23.612], [8.178, 7.606, 21.65], [6.289, -0.652, 16.31], [2.915, 5.205, 23.662], [4.596, 8.693, 17.89], [4.667, -0.371, 21.845], [9.914, 3.763, 22.137], [8.166, 4.881, 21.842], [6.418, -0.048, 23.659], [2.992, 8.844, 19.863], [6.472, -0.519, 18.31], [4.666, 6.351, 23.233], [1.395, 7.53, 19.459], [1.159, 7.605, 21.65], [8.169, 2.356, 21.652], [7.911, 0.972, 17.825], [5.017, 5.992, 18.135], [6.41, 1.002, 19.829], [1.166, -0.368, 21.844], [2.914, 3.764, 22.14], [4.666, 4.878, 21.846], [1.077, 2.305, 19.52], [0.817, 5.546, 19.13], [6.418, 2.393, 23.607], [6.335, 3.019, 16.508], [8.169, -0.368, 21.841], [8.378, 9.004, 18.029], [2.078, 0.771, 13.53], [1.166, 2.354, 21.657], [2.913, 7.644, 23.601], [6.417, 5.203, 23.66], [8.169, 1.099, 23.235], [6.417, 3.765, 22.136], [2.98, 4.93, 18.613], [4.668, 7.604, 21.65], [2.16, 6.472, 15.356], [10.026, 8.332, 19.936], [3.044, -0.319, 17.97], [2.566, 6.916, 17.795], [9.899, 0.891, 19.687], [9.905, 3.576, 19.982], [8.168, 6.351, 23.232], [10.394, 7.417, 17.632], [9.912, 2.391, 23.611], [5.969, 1.151, 15.705], [4.616, 7.499, 19.578], [1.163, 6.352, 23.234], [2.865, 3.518, 20.08], [9.914, 5.2, 23.662], [9.917, 9.013, 22.135], [9.917, -0.052, 23.662], [1.164, 4.88, 21.846], [1.502, -0.27, 15.04], [9.826, 0.93, 12.464], [7.452, 1.072, 14.37], [3.831, 7.484, 16.345], [2.917, 2.394, 23.612], [1.166, 1.098, 23.239], [9.627, 6.284, 14.444], [1.147, 2.428, 16.361], [5.227, 5.405, 13.755], [8.473, 4.961, 15.085], [9.976, 5.049, 16.607], [8.551, 1.929, 13.348], [5.062, 6.773, 14.968], [4.84, 0.84, 17.861], [6.315, 3.565, 19.795], [6.322, 4.331, 17.787], [10.365, 2.172, 17.778], [3.058, 6.254, 20.139], [3.039, 2.324, 13.818], [1.09, 9.657, 18.047], [3.032, 9.195, 15.911], [7.097, 5.03, 13.723], [8.164, 3.754, 18.222], [9.688, 4.942, 18.505], [0.427, 6.842, 15.783], [9.102, 3.307, 14.5], [0.176, 8.981, 12.089], [2.357, 1.056, 16.504], [0.344, 8.562, 15.142], [4.478, 3.577, 18.095], [1.715, 3.173, 14.828], [7.237, 5.473, 16.444]]}, "run_times": ["melt and quench of 2 cells with the learned potential PET-MAD, 64 runs (170 atoms): 3,146 to 6,176 s each on 4 vCPUs (AMD EPYC, Intel Xeon).", "r²SCAN relaxation, 128 runs (170 atoms): 121 to 944 s each on 16 vCPUs (AMD EPYC, Intel Xeon).", "HSE06 single point, 4 runs (170 atoms): 525 to 1,645 s each on 16 vCPUs (AMD EPYC, Intel Xeon)."]}